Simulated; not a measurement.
{"formula": "CaGa2O4", "space_group": "Ama2", "property": "band gap under pressure", "method": {"name": "r²SCAN, from cells of slightly less and more volume with the shape and atoms relaxed, at 0 K", "program": "dft", "known_error": "In our tests of r²SCAN on nine mostly stiff crystals without moments, the gap's dE/d ln V was on average 1.0 eV from the measured one and its dE/dP 7 meV per GPa, though a soft crystal's error per GPa can be many times that."}, "notes": ["The remaining notes are on the crystal's structure and ground state.", "The gap in r²SCAN is typically 20 to 30% too narrow, by our tests."], "caution": "Some of these results are doubtful; see the notes after them.", "structure": {"cell": {"a": 8.401, "b": 8.631, "c": 5.279}, "sites": [["Ca", "4b", 0.25, 0.0184, 0], ["Ga", "8c", 0.0525, 0.1807, 0.4501], ["O", "4a", 0, 0, 0.2836], ["O", "4b", 0.25, 0.2362, 0.323], ["O", "8c", 0.0662, 0.1675, 0.7941]], "relaxed_in": "r²SCAN", "starting_structure": "a calculated one from the Open Quantum Materials Database"}, "values": {"gap_slope_with_pressure_meV_per_GPa": 11.4, "gap_slope_with_log_volume_eV": -0.94, "least_direct_gap_slope_with_log_volume_eV": -0.94, "hydrostatic_bulk_modulus_GPa": 82.4}, "ground_state": {"method": "r²SCAN", "program": "dft", "energy_above_hull_meV_per_atom": 53, "band_gap_eV": 3.25, "magnetic_order": "none"}, "notes_on_the_results": {"notes": ["With 2% less and more volume (steps of 0.02 in ln V), and the shape and atoms relaxed, the pressure changes by +1.77 and −1.53 GPa, which is a bulk modulus of 82.4 GPa. Each 1% of volume changes a by 0.40%, b by 0.36% and c by 0.24%.", "The r²SCAN gap changes by +21 meV when squeezed and by −17 meV when stretched, so dE/d ln V is −0.94 eV and dE/dP is 11.4 meV per GPa.", "The gap stays direct, so the least direct gap has nearly the same slope.", "A small strain leads to a lower energy, so the structure may be unstable, and these results are for it with its symmetry kept.", "A slope of under 1 eV in the volume is within the method's error, so even its sign is unsure.", "The remaining notes are on the crystal's structure and ground state.", "The crystal lies 53 meV per atom above another structure of this formula, a measured one (COD 2002270) in space group Pna2_1."]}, "run_times": {"this_property": ["r²SCAN relaxation in a fixed cell, 6 runs (14 atoms, 180 k-points): from 10 s (1 step) to 18 s (4 steps) on 16 vCPUs (AMD EPYC), summing to 88 s.", "r²SCAN single point with band energies, 3 runs (14 atoms, 48 k-points, bands at 42 k-points): 18 to 19 s each on 4 vCPUs (AMD EPYC), summing to 56 s.", "Together these used 27 vCPU-minutes."]}}